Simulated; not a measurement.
{"formula": "Mg5PdIn6", "space_group": "Immm", "property": "orbital make-up of the electronic states", "method": {"name": "r²SCAN, with Löwdin's projections of the states", "program": "our DFT code", "known_error": "In our tests on 61 crystals, our DFT code and VASP agreed within 0.05 eV on a centre and 1 point on a share nine times in ten, but another choice of orbitals often changes a share by 10 to 60% of itself, and typically moves a centre by 0.1 eV, or by 0.3 for an early metal's d and 0.7 for a metal's p."}, "notes": ["Our DFT code projects the states on free atoms' orbitals, made orthogonal by Löwdin's method, and our own script averages over energy, so counts and shares are approximate.", "A shell's centre is the mean energy of the middle 80% of its filled states, over all its element's atoms, and its marks are the means around their 10% and 90% points. Its count includes its share of the bonds, so a formally empty shell has one too.", "Energies are from the Fermi level, and states are counted down to −12 eV, or −17 for In 5s and In 5p. A shell may have gaps between its marks, so its centre is a mean and needn't be a level. Weight in a distant band can pull a mark far out, and the centre too.", "Densities of states are of both spins, and are converged to about 5%, except beside narrow peaks and in dips. Those at the Fermi level are averaged over about 0.1 eV, so beside a steep edge they take in its tail.", "The rest of the states lies in shells that aren't named, such as most elements' outer s, or in no orbital, as between the atoms. Most metals' empty p shells aren't projected on, so their neighbours' counts and shares take in part of that weight.", "These states are calculated without spin–orbit coupling, which would split In 5p."], "structure": {"cell": {"a": 4.465, "b": 8.68, "c": 13.347}, "sites": [["Mg", "2a", 0, 0, 0], ["Mg", "4i", 0, 0, 0.3457], ["Mg", "4j", 0.5, 0, 0.1672], ["Pd", "2d", 0.5, 0, 0.5], ["In", "4h", 0, 0.2482, 0.5], ["In", "8l", 0, 0.2541, 0.1631]], "relaxed_in": "r²SCAN", "starting_structure": "a calculated one from the Alexandria database"}, "values": {"filled_shells": {"Pd 4d": {"electrons_per_atom": 9.5, "centre_eV": -2.93, "lower_mark_eV": -4.1, "upper_mark_eV": -1.7}, "In 5s": {"electrons_per_atom": 1.4, "centre_eV": -5.55, "lower_mark_eV": -8.6, "upper_mark_eV": -1.3}, "In 5p": {"electrons_per_atom": 2.7, "centre_eV": -3.18, "lower_mark_eV": -7.0, "upper_mark_eV": -0.6}}, "states_at_the_fermi_level_per_eV_per_atom": 0.37, "mean_states_per_eV_per_atom_in_ranges_from_the_fermi_level": {"−1.5 to 0 eV": 0.37, "−0.3 to 0 eV": 0.37, "0 to 0.3 eV": 0.35, "0 to 1.5 eV": 0.36}, "shares_at_the_fermi_level_percent": {"In 5p": 55, "In 5s": 16, "Pd 4d": 6, "the rest": 23}, "states_at_the_fermi_level_per_eV_per_atom_of_its_element": {"Pd 4d": 0.28, "In 5s": 0.11, "In 5p": 0.41}}, "ground_state": {"method": "r²SCAN", "program": "our DFT code", "energy_above_hull_meV_per_atom": 52, "magnetic_order": "none"}, "notes_on_the_results": {"notes": ["Within 1.5 eV of the Fermi level the density of states, per eV and atom and averaged over about 0.1 eV, is highest (0.40) at the lower end of that range. Within 1.5 eV of the Fermi level it is lowest (0.35) at −0.95 eV."]}, "run_times": {"this_property": ["Our DFT code, r²SCAN single point with density of states (12 atoms, 9×9×9 k-mesh, 17×17×17 k-mesh for the density of states): 2.4 min on 16 vCPUs (Intel Xeon)."]}}